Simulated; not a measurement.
{"formula": "Rb3Mg2PaO6", "space_group": "C2/m", "property": "band gap", "method": {"name": "HSE06, without phonons or spin–orbit coupling, but for the values that name the coupling", "program": "dft", "known_error": "In our three tests on gaps that end in an empty f level, HSE06 without spin–orbit coupling lay 0 to 1.1 eV above the measured optical gap."}, "notes": ["The change that spin–orbit coupling makes to the gap is from HSE06 made self-consistent with it.", "Coordinates of k are in the reciprocal axes of the conventional cell.", "The remaining notes are on the crystal's structure and ground state.", "Few compounds of Pa have been made, so a missing competing phase is likelier than usual."], "values": {"band_gap_eV": 5.04, "gap_type": "indirect", "valence_top_at": "zone-boundary point k = (0, 1, 0)", "conduction_bottom_at": "zone-boundary point k = (0, 1, 0.5)", "least_direct_gap_eV": 5.16, "least_direct_gap_at": "zone-boundary point k = (0.5, 0.5, 0)", "band_gap_with_spin_orbit_eV": 4.85, "least_direct_gap_with_spin_orbit_eV": 4.99}, "structure": {"cell": {"a": 5.726, "b": 9.944, "c": 6.719, "beta": 106.35}, "sites": [["Rb", "2a", 0, 0, 0], ["Rb", "4g", 0, 0.3271, 0], ["Mg", "4h", 0, 0.1667, 0.5], ["Pa", "2d", 0, 0.5, 0.5], ["O", "4i", 0.226, 0, 0.673], ["O", "8j", 0.2234, 0.3342, 0.6708]], "relaxed_in": "r²SCAN", "starting_structure": "a guess, made by putting other elements into a structure that a learned potential had relaxed, and scaling its cell"}, "ground_state": {"method": "r²SCAN", "program": "dft", "energy_above_hull_meV_per_atom": 126, "band_gap_eV": 3.6, "band_gap_with_spin_orbit_eV": 3.39, "magnetic_order": "none"}, "run_times": {"this_property": ["HSE06 single point with band energies, 2 runs (12 atoms): 17 s (3×3×3 k-mesh, bands at 3 k-points) and 56 s (30 k-points, bands at 6 k-points) on 16 vCPUs.", "HSE06+SOC single point with band energies (12 atoms, 3×3×3 k-mesh, bands at 3 k-points): 80 s on 16 vCPUs (AMD EPYC).", "Together these used 41 vCPU-minutes."]}}